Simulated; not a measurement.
{"property": "capture of carriers at a defect's level", "host": "α-Al₂O₃", "formula": "Al2O3", "space_group": "R-3c", "defect": "N on a site of O next to Zn on a site of Al", "symbol": "N_O–Zn_Al", "level": "(+2/+1)", "method": "Every value is calculated by DFT, and not measured, in our plane-wave PAW DFT code. Each is under its method's name: the screened hybrid HSE06; DD-r²SCAN, which is r²SCAN with a share of 1/ε∞ = 0.322 of unscreened exact exchange; the middle-range hybrid HISS; or plain r²SCAN, whose gap is too narrow. The cell has 190 sites, on r²SCAN's lattice, with one mean-value k-point and smooth cutoffs centred on 510 eV (HSE06 and HISS) and 540 eV (DD-r²SCAN and r²SCAN). Each charge's start came from a search of many sites, shapes and spins in r²SCAN and HSE06, on an earlier build. HSE06 relaxed those starts. To find two states that a downhill path joins, one charge's structure is then given the other charge and relaxed. Each method relaxed both states at those spins, and followed each along the line through the minima, with closed shells kept unpolarised. Lower electronic states were searched for at both minima's structures, and not at the other points. The points take a looser SCF tolerance than the default, which moved a test's energy by under 0.2 meV. Where the carrier leaves its orbital on the defect, the difference of the two curves is extended as a straight line. Levels have Kumagai and Oba's correction (Phys. Rev. B 89, 195205), and count from that method's own band edges. The ions beyond the cell are added, as a second vibration that a point charge displaces, to the relaxation energies, Huang–Rhys factors, light, barriers and cross-sections. Cross-sections follow Alkauskas, Yan and Van de Walle (Phys. Rev. B 90, 075202), on each method's anharmonic curves. All take HSE06's electron–phonon coupling with the bands within 26 meV of the edge, uncorrected for the cell's charge, and a point charge's Sommerfeld factor at HSE06's harmonic mean mass. That analysis is by our own code. There is no spin–orbit coupling, dispersion term, vibrational entropy or narrowing of the gap by vibrations.", "lab_check": {"result": "This kind missed most of the marks that were set before it was compared with measurements. Only its levels passed. The figures are HSE06's, mostly for Si, Ge and GaN, and no gate oxide or silicon nitride was checked.", "levels": "Passed in HSE06 and DD-r²SCAN, and missed in the other two. 55 of 57 were found, and missed by 0.13 eV on average (10% of the gap), and by up to 0.67. DD-r²SCAN's missed by 0.13, HISS's by 0.18 and r²SCAN's by 0.28. Differences within a host missed by 0.14 eV, which is 90% of their mean size, though those over 0.2 eV had the right sign in 93% of pairs. The only three in oxides (Ga₂O₃ and ZnO) were all about 0.4 eV too shallow (34 to 71% of their depth). HSE06's gaps of GaN and AlN are 8% too narrow, and the other hybrids' 5 to 16% too wide. Oxides' gaps may be further off.", "relaxation_energies": "Missed. 20 were too large by 0.17 eV on average (53% of the measured mean), as an offset and not a factor, and the other hybrids' were larger still. In GaN about 0.07 eV of that comes from how the measured ones are defined. Changes within a host were good to 28%, and those over 0.1 eV had the right sign in 96% of pairs. Ten phonon energies were 37% too low, largely as they leave out the ions beyond the cell.", "light": "Missed. All 16 energies were too low, by 0.45 eV on average (17%; DD-r²SCAN's missed by 12% and HISS's by 11%) and by up to 1.3 in ZnO, though changes over 0.2 eV within a host all had the right sign. Ten widths in GaN were within 11% on average, but their order was unreliable.", "cross_sections": "Missed badly. 30 of 44 got a value. The 16 that release under three times their relaxation energy were off by a median factor of 10, and by up to 10⁵. The other 14 were off by a median factor of about 6,000, and by up to 10¹⁰ or more, nearly all too low, as were all 7 at attractive centres.", "barriers": "Missed. The cross-sections' own had a value for only 11, which missed by 0.02 eV on average, or as much as their size. Of the 16 classical barriers on the curves, 8 were under 0.1 eV, and the rest were 0.12 to 2.3 eV. So a high barrier or a small cross-section here doesn't show that the real capture is slow."}, "known_error": "A random sample, of 69 levels of 25 defects, was repeated in HSE06 in a cell about twice as large, at one k-point. In gaps over 2 eV the levels moved by 0.3% of the gap on average, the relaxation energies by 1.5% of their mean and the barriers by 5% of theirs. In narrower gaps those were 1.3%, 7% and 27%, the last mostly in a few cases. Cross-sections typically moved under twofold, but at worst by over 10⁵ (in Ge). By the later, fuller set of those repeats, about one in nine distances between the minima, and one in seven Huang–Rhys factors, moved by 10% or more. Searching 26 crossings in all coordinates changed their barriers by about 20% of their mean, and lowered 5 by over 0.1 eV. In a small cell, VASP's HSE06 repeated 172 sums of the two relaxation energies to 0.3% of their mean in the wider gaps, and to 0.5% in the narrower. In one more it ended in another electronic state, and was 55% higher. A barrier that rests on an extended curve is rough. Searching 61 defects again, with three times the random moves, found a lower state at 7 of their 183 stable charges (4%).", "definitions": "Q is the mass-weighted distance along the straight line from the higher charge's minimum (x = 0) to the lower's (x = 1). A charge's relaxation energy is its energy at the other's structure above its own minimum. Its phonon energy is from the cell's curvature along Q about that minimum, and its Huang–Rhys factor counts the phonons in its relaxation. A barrier on the curves is the least classical energy at which the two states meet, with the carrier at its band's edge. Tunnelling or a crossing off the line can make a real activation energy far lower, and a repulsive centre's field adds to it. Marcus's is (released − λ)²/4λ, for the mean relaxation energy λ, where the two are within twofold. A capture is inverted if it releases more than the final charge's relaxation energy. Light's energies are vertical ones, between the level and that band's edge. They're given where they lie in the gap and both charges keep the carrier on the defect, and don't show that it glows. A width is at half height, for a Gaussian. It takes one vibration along the line for all those in the cell, and so is narrower than they would give wherever soft and stiff ones both take part. A cross-section is for direct capture by many phonons alone, into one final structure, and is the coefficient over √(3kT/m), with the density-of-states mass. It leaves out capture through excited or hydrogen-like states, other vibrations, Auger capture and light, so a real one can be far larger. The carrier is taken to be in its band, though many oxides trap holes by themselves. A host's atom between the sites, with an empty site beside it, has sometimes just swung aside by about 1 Å, with its bonds whole. A small v is a vacancy.", "notes_with_values_in_HSE06_unless_they_name_another_method": ["Some of these results are doubtful; see the notes after them."], "band_gap_eV": {"HSE06": 8.11, "DD-r²SCAN": 10.15, "HISS": 9.45, "r²SCAN": 7.15}, "level_above_valence_band_eV": {"HSE06": 0.62, "DD-r²SCAN": 1.33, "HISS": 1.0, "r²SCAN": 0.01}, "distance_between_the_minima_u½Å": {"HSE06": 1.76, "DD-r²SCAN": 1.78, "HISS": 1.78, "r²SCAN": 1.56}, "longest_move_of_an_atom_Å": {"HSE06": 0.17, "DD-r²SCAN": 0.16, "HISS": 0.15, "r²SCAN": 0.12}, "part_of_each_relaxation_energy_from_ions_beyond_the_cell_eV": 0.39, "states": [{"charge": 2, "net_spin_μB": 0, "structure_in_HSE06": "One O lies between the sites, with 1 N at 1.27 Å, 1 Zn at 2.06 Å, 2 Al at 2.06 to 2.31 Å and 4 O at 2.41 to 2.60 Å. One N lies 0.77 Å from a 4-fold site of O, with 1 O at 1.27 Å, 2 Al at 1.97 to 2.09 Å and 1 Zn at 2.31 Å. One Zn lies 0.32 Å from a 6-fold site of Al, with 5 O at 1.83 to 2.25 Å and 1 N at 2.31 Å. A 4-fold site of O is empty, 1.00 Å from the O, 2.24 Å from the N and 2.07 Å from the Zn.", "relaxation_energy_eV": {"HSE06": 1.21, "DD-r²SCAN": 1.46, "HISS": 1.49, "r²SCAN": 0.82}, "phonon_energy_meV": {"HSE06": 53, "DD-r²SCAN": 61, "HISS": 61, "r²SCAN": 43}, "Huang_Rhys_factor": {"HSE06": 19.0, "DD-r²SCAN": 21.0, "HISS": 22.0, "r²SCAN": 13.0}}, {"charge": 1, "net_spin_μB": 1, "structure_in_HSE06": "One N lies 0.63 Å from a 4-fold site of O, with 1 O at 1.41 Å, 2 Al at 1.94 to 2.03 Å and 1 Zn at 2.22 Å. One Zn lies 0.36 Å from a 6-fold site of Al, with 5 O at 1.84 to 2.34 Å and 1 N at 2.22 Å. Those two atoms are 2.22 Å apart. Of the host's other atoms, these have drawn apart: O–Al from 1.97 to 2.95 Å.", "relaxation_energy_eV": {"HSE06": 1.55, "DD-r²SCAN": 1.74, "HISS": 1.74, "r²SCAN": 1.05}, "phonon_energy_meV": {"HSE06": 53, "DD-r²SCAN": 56, "HISS": 57, "r²SCAN": 46}, "Huang_Rhys_factor": {"HSE06": 26.0, "DD-r²SCAN": 27.0, "HISS": 27.0, "r²SCAN": 18.0}}], "electron_capture": {"reaction": "N_O–Zn_Al(+2) + e⁻ → N_O–Zn_Al(+1)", "centre": "attractive", "energy_released_eV": {"HSE06": 7.5, "DD-r²SCAN": 8.82, "HISS": 8.45, "r²SCAN": 7.15}, "barrier_on_the_curves_eV": {"HSE06": "over 2.5", "DD-r²SCAN": "over 2.5", "HISS": "over 2.5", "r²SCAN": "over 2.5"}, "Marcus's_barrier_eV": {"HSE06": "over 2.5", "DD-r²SCAN": "over 2.5", "HISS": "over 2.5", "r²SCAN": "over 2.5"}, "emitted_light_eV": {"HSE06": 5.95, "DD-r²SCAN": 7.08, "HISS": 6.7, "r²SCAN": 6.09}, "its_width_at_0_K_eV": {"HSE06": 0.81, "DD-r²SCAN": 0.85, "HISS": 0.85, "r²SCAN": 0.67}, "doubts_on_the_cross_section": "In HSE06 the capture releases over three times its relaxation energy, where one vibration gives far too little, and other routes usually take over. An attractive centre often captures much faster through its hydrogen-like states.", "direct_multiphonon_cross_section_at_300_K_cm²": {"HSE06": "under 1e-24", "DD-r²SCAN": "under 1e-24", "HISS": "under 1e-24", "r²SCAN": "under 1e-24"}, "in_HSE06": {"coupling_eV_per_u½Å": 0.025, "coupling_taken_at": "N_O–Zn_Al(+1)", "Sommerfeld_factor_at_300_K": 20.0}}, "hole_capture": {"reaction": "N_O–Zn_Al(+1) + h⁺ → N_O–Zn_Al(+2)", "centre": "repulsive", "energy_released_eV": {"HSE06": 0.62, "DD-r²SCAN": 1.33, "HISS": 1.0, "r²SCAN": 0.01}, "barrier_on_the_curves_eV": {"HSE06": 0.09, "DD-r²SCAN": 0.0, "HISS": 0.05}, "Marcus's_barrier_eV": {"HSE06": 0.1, "DD-r²SCAN": 0.01, "HISS": 0.06, "r²SCAN": 0.23}, "absorbed_light_that_frees_the_carrier_eV": {"HSE06": 2.17, "DD-r²SCAN": 3.06, "HISS": 2.74, "r²SCAN": 1.06}, "direct_multiphonon_cross_section_at_300_K_cm²": {"HSE06": 4.1e-20, "DD-r²SCAN": 5.3e-19, "HISS": 1.3e-19, "r²SCAN": 1.3e-22}, "its_range_among_the_hybrids_in_decades": 1.1, "in_HSE06": {"coupling_eV_per_u½Å": 0.0076, "coupling_taken_at": "N_O–Zn_Al(+2)", "Sommerfeld_factor_at_300_K": 0.0013, "coefficient_at_300_K_cm³_per_s": 3.2e-13, "cross_section_cm²": {"150 K": 4e-21, "450 K": 1.4e-19}, "its_activation_energy_near_300_K_eV": 0.08}}, "agreement_between_methods": {"the_level_lies": {"in the gap's lower half": "HSE06, DD-r²SCAN, HISS and r²SCAN"}, "the_lower_barrier_on_the_curves_is": {"the hole's": "HSE06, DD-r²SCAN, HISS and r²SCAN"}, "the_electron's_capture_is": {"inverted": "HSE06, DD-r²SCAN, HISS and r²SCAN"}, "the_hole's_capture_is": {"not inverted": "HSE06, DD-r²SCAN, HISS and r²SCAN"}, "range_of_λ_among_the_hybrids_as_percent_of_its_mean": 16}, "atoms_in_HSE06": {"orbital_that_takes_the_carrier": "By Löwdin's projections at x = 0.5 and one k-point, which can make like atoms differ, it has 53% on N1 (mostly p), 17% on O1 (mostly p) and 9% on O6 (mostly p), and 1% on the half of the atoms that is furthest from the defect.", "bonds_and_near_distances_that_change_most_Å_from_+2_to_+1": ["O1–Al5 2.312 → 2.165", "O1–N1 1.271 → 1.410", "O5–Zn1 2.246 → 2.342", "N1–Zn1 2.307 → 2.217", "O1–Zn1 2.055 → 1.967", "Al2–O1 2.065 → 1.988"], "columns": "atom | place at x = 0, in Å from the defect's middle | move to x = 1, in Å | moments at x = 0 and 1, in μB | Bader charges likewise", "nearest_atoms": ["O1 | -0.42 0.43 0.07 | 0.13 0.03 0.06 | 0.00 0.13 | -0.79 -0.99", "N1 | -0.89 -0.27 -0.89 | 0.14 -0.07 -0.06 | 0.00 0.62 | -0.37 -0.77", "Zn1 | 1.10 -0.95 0.06 | -0.01 0.00 0.07 | 0.00 0.04 | 1.37 1.37", "O2 | 2.78 -0.83 0.80 | 0.02 -0.01 0.01 | 0.00 0.01 | -1.59 -1.61", "O3 | -0.12 -2.19 0.83 | 0.01 -0.04 0.02 | 0.00 0.00 | -1.62 -1.63", "O4 | 1.69 -1.97 -1.51 | 0.01 0.00 0.02 | 0.00 0.02 | -1.62 -1.64", "Al1 | -1.47 0.83 -2.41 | -0.03 -0.03 0.08 | 0.00 0.02 | 2.58 2.57", "Al2 | -1.65 0.60 1.72 | 0.06 0.01 -0.10 | 0.00 0.01 | 2.58 2.58", "Al3 | -1.56 -2.19 -0.40 | 0.05 0.05 -0.02 | 0.00 0.01 | 2.58 2.58", "Al4 | 0.99 2.15 2.18 | 0.00 0.00 -0.01 | 0.00 0.00 | 2.57 2.57", "Al5 | 0.97 2.10 -0.72 | -0.03 -0.06 0.02 | 0.00 0.01 | 2.58 2.58", "O5 | 1.63 0.58 -1.51 | 0.05 0.02 -0.02 | 0.00 0.02 | -1.67 -1.68", "O6 | -3.02 0.56 -1.38 | -0.10 0.03 -0.04 | 0.00 0.04 | -1.58 -1.70", "O7 | -2.33 -0.90 0.90 | 0.03 0.01 -0.04 | 0.00 0.02 | -1.70 -1.71"]}, "curves_in_HSE06": {"columns": "x | Q in u½Å | the cell's energy in eV above its own minimum, of N_O–Zn_Al(+2) | of N_O–Zn_Al(+1). Brackets mark a point that the curve leaves out, as one charge's electrons are changing their state there or before it, and a dash one that wasn't obtained.", "points": ["-1.35 | -2.37 | 2.629 | 7.489", "-1.03 | -1.81 | 1.426 | 5.366", "-0.71 | -1.25 | 0.627 | 3.650", "-0.38 | -0.67 | 0.169 | 2.298", "0.00 | 0.00 | 0.000 | 1.153", "0.25 | 0.44 | 0.062 | 0.630", "0.50 | 0.88 | 0.234 | 0.273", "0.75 | 1.32 | 0.491 | 0.066", "1.00 | 1.76 | 0.814 | 0.000", "1.36 | 2.40 | 1.358 | 0.130", "1.78 | 3.14 | (2.059) | 0.584", "2.23 | 3.93 | (2.870) | 1.380", "2.72 | 4.80 | – | 2.564"]}, "host_crystal": {"primitive_cell_Å": ["-4.7596 0.0000 0.0000", "2.3798 -4.1219 0.0000", "-2.3798 1.3740 4.3321"], "supercell_matrix": [[-2, -3, -1], [0, 2, -1], [3, 0, -1]], "nearest_image_Å": 12.7, "means_over_directions_in_r²SCAN": {"optical_permittivity": 3.1, "static_permittivity": 10.1, "mean_longitudinal_optical_phonon_meV": 108}, "masses_of_one_band_and_valley_in_HSE06": {"electron": {"density_of_states": 0.38, "harmonic_mean": 0.38}, "hole": {"density_of_states": 2.1, "harmonic_mean": 0.9}}}, "notes_on_the_results": {"notes_with_values_in_HSE06_unless_they_name_another_method": ["This N_O–Zn_Al(+2) lies 1.17 eV above the lowest that was found at that charge, and so is metastable. The level between the two charges' lowest states is at 1.79 eV from the valence band's edge.", "The search for starts, in HSE06 or r²SCAN, met a state a little under its own lowest N_O–Zn_Al(+2), at this charge or another, in which the host had rearranged further or another defect had formed. That state wasn't taken as a start.", "At its own structure N_O–Zn_Al(+2) has a lower electronic state than the one whose values are given: by 0.08 eV in HSE06 (net spin 0 μB), 0.24 eV in DD-r²SCAN (net spin 2 μB), 0.15 eV in HISS (net spin 0 μB) and 0.07 eV in r²SCAN (net spin 0 μB).", "At the other charge's structure N_O–Zn_Al(+2) has a lower electronic state than the one whose values are given: by 0.12 eV in HSE06 (net spin 0 μB), 0.39 eV in DD-r²SCAN (net spin 2 μB), 0.26 eV in HISS (net spin 2 μB) and 0.10 eV in r²SCAN (net spin 0 μB).", "N_O–Zn_Al(+1) is never the lowest charge (a negative U), by at least 0.12 eV: +2 and 0 are equal at 1.67 eV from the valence band's edge."]}, "run_times": ["HSE06 relaxation and search for lower electronic states in our DFT code, 4 runs (190 atoms): 19 to 163 s each on one H100.", "HSE06 in our DFT code: both charges' relaxations, the points of both curves, and the searches for lower electronic states (190 atoms): 382 s on one H100.", "HSE06 relaxation of the perfect supercell, and band edges in the primitive cell, in our DFT code (190 atoms): 22 s on one H200.", "HSE06 electron–phonon couplings with the band edges in our DFT code (190 atoms): 109 s on one H100.", "DD-r²SCAN in our DFT code: both charges' relaxations, the points of both curves, and the searches for lower electronic states (190 atoms): 370 s on one H100.", "DD-r²SCAN relaxation of the perfect supercell, and band edges in the primitive cell, in our DFT code (190 atoms): 14 s on one H200.", "HISS in our DFT code: both charges' relaxations, the points of both curves, and the searches for lower electronic states (190 atoms): 357 s on one H100.", "HISS relaxation of the perfect supercell, and band edges in the primitive cell, in our DFT code (190 atoms): 28 s on one H200.", "r²SCAN in our DFT code: both charges' relaxations, the points of both curves, and the searches for lower electronic states (190 atoms): 1,828 s on 32 vCPUs (Intel Xeon Platinum 8488C).", "r²SCAN relaxation of the perfect supercell, and band edges in the primitive cell, in our DFT code (190 atoms): 12 s on 32 vCPUs (AMD EPYC)."]}